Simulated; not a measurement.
{"formula": "BaSr3Co4O12", "space_group": "P1", "property": "orbital make-up of the electronic states", "method": {"name": "r²SCAN+U (U = 2.3 eV on Co), with Löwdin's projections of the states", "program": "our DFT code", "known_error": "In our tests on eleven compounds of Cr to Ni, VASP's U, which acts on other orbitals than our DFT code's, gave the d states 1 to 9 points more of the valence edge, in one made the lowest empty state another band's, and moved the d states' centre up by up to 0.4 eV and the anion's p down by up to 0.6 in the five where those were compared, while another choice of orbitals often changes a share by 10 to 60% of itself."}, "notes": ["Our DFT code projects the states on free atoms' orbitals, made orthogonal by Löwdin's method, and our own script averages over energy, so counts and shares are approximate.", "A shell's centre is the mean energy of the middle 80% of its filled states, over all its element's atoms, and its marks are the means around their 10% and 90% points. Its count includes its share of the bonds, so a formally empty shell has one too.", "What a shell has below the lowest energy that is counted, as in the 2s bands of N, O and F, is left out, so its count can be short.", "Energies are from the valence-band top, and states are counted down to −12 eV, or −17 for Ba 5p. A shell may have gaps between its marks, so its centre is a mean and needn't be a level. Weight in a distant band can pull a mark far out, and the centre too.", "The U lowers the filled states of the shell that it acts on and raises the empty ones, so these figures depend on its size.", "The shares of the highest filled and the lowest empty state are means over any states that are degenerate with them. Those within 0.3 eV can differ, since a flatter band nearby can outweigh that state.", "The rest of the states lies in shells that aren't named, such as most elements' outer s, or in no orbital, as between the atoms. Most metals' empty p shells aren't projected on, so their neighbours' counts and shares take in part of that weight.", "The empty d shells of Ba and Sr are projected on for the shares, and not for the counts.", "The d shells of Ba and Sr are wide enough to take in part of the neighbours' states, so their weight in the filled states can be too high.", "These states are calculated without spin–orbit coupling, which would split Ba 5p.", "The remaining notes are on the crystal's structure and ground state.", "In our tests on oxides, the gap in r²SCAN with a U missed measured ones by 0.5 eV on average, and was about as often too wide as too narrow.", "r²SCAN+U can choose the wrong magnetic order, or give one to a crystal that really has none.", "With a U, an order of the d orbitals can distort a crystal far more than it really does."], "caution": "The crystal's structure or ground state is in some doubt; see the notes after the results.", "structure": {"cell": {"a": 4.857, "b": 5.493, "c": 9.394, "alpha": 90.08, "beta": 90.68, "gamma": 90.03}, "sites": [["Ba", "1a", 0, 0, 0], ["Sr", "1a", 0.012, 0.5001, 0.5017], ["Sr", "1a", 0.5037, 0.4985, 0.1692], ["Sr", "1a", 0.5166, 0.9992, 0.6674], ["Co", "1a", 0.1762, 0.4996, 0.8305], ["Co", "1a", 0.3529, 0.9995, 0.3407], ["Co", "1a", 0.6762, 0.4997, 0.8301], ["Co", "1a", 0.8533, 0.9998, 0.3405], ["O", "1a", 0.095, 0.2271, 0.2662], ["O", "1a", 0.1063, 0.772, 0.2662], ["O", "1a", 0.119, 0, 0.4923], ["O", "1a", 0.4082, 0.4998, 0.6797], ["O", "1a", 0.4323, 0.7233, 0.9081], ["O", "1a", 0.4355, 0.2757, 0.9077], ["O", "1a", 0.5893, 0.0002, 0.1886], ["O", "1a", 0.6078, 0.2251, 0.4153], ["O", "1a", 0.6177, 0.7742, 0.415], ["O", "1a", 0.9141, 0.7223, 0.7521], ["O", "1a", 0.9174, 0.277, 0.7519], ["O", "1a", 0.9365, 0.4999, 0.9828]], "relaxed_in": "r²SCAN+U (U = 2.3 eV on Co)", "starting_structure": "a calculated one from the Materials Project"}, "values": {"filled_shells": {"Ba 5p": {"electrons_per_atom": 5.9, "centre_eV": -10.34, "lower_mark_eV": -10.5, "upper_mark_eV": -8.7}, "Co 3d": {"electrons_per_atom": 6.9, "centre_eV": -3.37, "lower_mark_eV": -5.6, "upper_mark_eV": -0.6}, "O 2p": {"electrons_per_atom": 5.0, "centre_eV": -2.36, "lower_mark_eV": -4.9, "upper_mark_eV": -0.5}}, "shares_within_0.3_eV_of_the_valence_band_top_percent": {"O 2p": 68, "Co 3d": 29, "Sr 4d": 1, "the rest": 2}, "shares_within_0.3_eV_of_the_conduction_band_bottom_percent": {"Co 3d": 75, "O 2p": 21, "Sr 4d": 1, "Ba 5d": 1, "the rest": 1}, "shares_of_the_highest_filled_state_percent": {"O 2p": 74, "Co 3d": 22, "Sr 4d": 1, "the rest": 2}, "shares_of_the_lowest_empty_state_percent": {"Co 3d": 74, "O 2p": 21, "Sr 4d": 2, "Ba 5d": 1, "the rest": 2}}, "ground_state": {"method": "r²SCAN+U", "program": "our DFT code", "energy_above_hull_meV_per_atom": 8, "magnetic_order": "ferrimagnetic"}, "notes_on_the_results": {"notes": ["The highest energy at which Ba 5p holds most of the states is −10.10 eV, and the next band begins 3.60 eV above that.", "The remaining notes are on the crystal's structure and ground state.", "The crystal's relaxation moved far from the starting structure.", "The crystal's structure is within 0.1 Å of space group Pm.", "The crystal's relaxation began in space group Pmm2 with 20 atoms in the primitive cell, and didn't keep that symmetry.", "Its opposed Co moments are equal, as in an antiferromagnet, and it counts as ferrimagnetic only because no symmetry relates their sites.", "The pattern of the opposed spins is in doubt, since the order that was lowest in rougher runs seems to lack a change of structure by which the ground state gained.", "The electrons with a U may settle in several states, and this is the lowest that a search found in this cell."]}, "run_times": {"this_property": ["Our DFT code, r²SCAN+U single point with density of states, 2 runs (20 atoms, 75 k-points, 720-point k-mesh for the density of states, spin-polarised): 5.1 to 5.3 min each on 16 vCPUs (AMD EPYC).", "Of these, the runs added for the analysis of the shells (methods run: r²SCAN+U) used 81 vCPU-minutes.", "Of these, the runs added for the analysis of the band edges (methods run: r²SCAN+U) used 85 vCPU-minutes.", "A calculation may also rest on runs that weren't added for it."]}}